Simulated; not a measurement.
{"formula": "Ga2SiS", "space_group": "I-42d", "property": "point defect", "of": {"defect": "Mn on Ga's site"}, "method": {"name": "HSE06 supercell at one k-point, with the atoms held where r²SCAN left them after a search in PBEsol, and corrected for its size", "program": "VASP 6.6.1, with our DFT code for the band gap and the permittivities, and pydefect 0.10.1 for the correction", "known_error": "Twelve levels of V to Ni in five semiconductors, none an oxide or halide, lay 0.2 eV too near the valence band on average and up to 0.75."}, "notes": ["Charges from +4 to −4 were calculated, in a supercell of 48 atoms whose images lie 10.4 Å apart. There, at one mean-value k-point, away from Γ, VASP relaxed 50 defect structures with PBEsol, and then, with r²SCAN, the best at each charge that the defect held. A relaxation stops, often at its first step in the second functional, once it is predicted to gain under 4 meV more in the first or 8 meV in the second, and that gain is counted. One that runs out of steps may have up to 50 meV left. The size correction (after Kumagai and Oba) uses a static permittivity of 13.5 to 14.8 by axis.", "VASP then ran HSE06 on four of the defect's structures and on the perfect cell, with the atoms held. Those are the states that were stable in r²SCAN or might become so, with any other spin that lay lowest in PBEsol but that neither of the two could hold, and the hybrid hasn't tested any other charge. The valence-band top is the perfect cell's highest level, moved by r²SCAN's step from its k-point to the true top, and the gap of 2.1 eV is HSE06's by our DFT code.", "Where Mn has a partly filled d or f shell, its levels are less sure, since its structures and spins come from semilocal functionals, and a hybrid too can misplace such a shell.", "Only the nearest neighbours are listed, so longer bonds may be left out.", "The remaining notes are on the crystal's structure and ground state.", "The gap in r²SCAN is typically 20 to 30% too narrow, by our tests."], "values": {"host_band_gap_eV": 2.12, "stable_charges": [0, -1], "transition_levels": [{"charges": "0/-1", "above_valence_band_eV": 1.0, "below_conduction_band_eV": 1.12}]}, "structure": {"cell": {"a": 5.536, "c": 11.236}, "sites": [["Ga", "8d", 0.2392, 0.25, 0.125], ["Si", "4a", 0, 0, 0], ["S", "4b", 0, 0, 0.5]], "relaxed_in": "r²SCAN", "starting_structure": "a calculated one from the Alexandria database"}, "ground_state": {"method": "r²SCAN", "program": "our DFT code", "energy_above_hull_meV_per_atom": 51, "magnetic_order": "none"}, "notes_on_the_results": {"notes": ["As the Fermi level rises through the gap, the defect's charge goes from 0 to −1. (0/−1) lies 1.00 eV above the valence-band top and 1.12 eV below the conduction-band bottom. No positive state was found to be stable in the gap.", "Counting from the valence-band top, the study from r²SCAN's energies, in the same gap, has (0/−1) at 1.07 eV.", "At a charge of 0, with four unpaired electrons and 92% of the atoms' spin on one Mn, it has 2 S at 2.38 Å and 2 Si at 2.44 Å, where Ga had 2 Si at 2.38 Å and 2 S at 2.44 Å, and lies 0.4 Å off the site. At a charge of −1, with five unpaired electrons and 95% of the atoms' spin on one Mn, it has 2 S at 2.40 Å and 2 Si at 2.45 Å, where Ga had 2 Si at 2.38 Å and 2 S at 2.44 Å, and lies 0.3 Å off the site.", "In HSE06 some of the charge is in a band at a charge of +4, so that state is left out."]}, "run_times": {"this_property": ["Our DFT code, r²SCAN single point (8 atoms, 75 k-points): 6 s on 4 vCPUs (AMD EPYC).", "Our DFT code, HSE06 single point with band energies (8 atoms, 75 k-points, bands at 2 k-points): 42 s on 16 vCPUs (AMD EPYC).", "Our DFT code, r²SCAN single point with band energies (8 atoms, 147 k-points, bands at 4 k-points): 6 s on 4 vCPUs (Intel Xeon 6975P-C).", "Our DFT code, r²SCAN DFPT Γ-point phonons, permittivity and Born charges with their ground state (8 atoms, 5×5×5 k-mesh, 9×9×9 k-mesh for the density and further k-points of its own for the field's response): 46 s on 16 vCPUs (AMD EPYC).", "pydefect, finite-size charge corrections, 55 runs: 2 to 3 s each on 4 vCPUs, summing to 2.0 min.", "Its runs, timed or not, include those on the perfect crystal, and the semilocal search for the defect's structures."]}}